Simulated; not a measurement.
{"step": "IrF6* → IrF5* + F*", "covered_by": "H*, 16 in the cell, or 10.2 a nm²", "face": "IrSi(011)", "about": "Part of a network of reactions for the thermal atomic layer deposition of IrSi on itself. The slab was cut from the crystal at rev-vdW-DF2's lattice (a = 5.556, b = 3.295, c = 6.265 Å), and is 7.4 Å thick, with its lowest 50% of atoms held and Si outermost. In rev-vdW-DF2 it had the lowest surface energy, by only 1 to 3%, of 38 endings of 9 low-index faces that aren't polar, each in its smallest cell, at chemical potentials midway between those of the film's equilibria with its two neighbouring solids. In rev-vdW-DF2's tests of this slab with Cl, CO and an adatom, a finer k-mesh than the energies' moved an energy of adsorption by up to 0.03 eV (1.6%), and more held layers by 0.07 eV (4.1%), where the percentages are of those energies' mean size.", "method": "Plane-wave PAW DFT in our DFT code. rev-vdW-DF2 made the structures and vibrations, from starts that learned potentials proposed, and r²SCAN+rVV10, optB88-vdW and RPBE are single points on those structures. optB88-vdW is close kin to rev-vdW-DF2, so their agreement shows little. RPBE has no dispersion, so it binds large fragments too weakly, to the slab and to each other. A star marks what is adsorbed. Energies are electronic, with no zero-point energy unless they say so. PET-MAD ran with D3 dispersion. The slab is Ir48Si48, with its lowest 48 atoms held, in a cell of 1.57 nm² by 25 Å, with a dipole correction. Its k-mesh is 2×2 shifted for structures and 2×2 shifted for energies, which are extrapolated from a Gaussian smearing of 0.2 eV. Each energy had a search for lower electronic states. rev-vdW-DF2's also tested for a magnet, and the other methods have spin only where it found one. In a bond or a structure the slab's atoms are marked (s) and the layer's (l), and z is from the slab's highest atom under the layer alone. Atoms count as bonded within 1.22 times the sum of their covalent radii plus 0.1 Å, and hollows of different stacking aren't told apart. Wavenumbers are with the slab held still, so by the reduced mass the stretch of a bond to one of its atoms is too low, by up to about half where that atom is much the lighter. The layer is held still too, so the stretch of a heavy atom's bond to one of its light atoms can be several times too low. The layer's copies are spectators, and whatever the equation names is added to them. Every structure has that same count, which stay whole on the slab but are arranged anew, and its energy is taken against the layer alone, as its own search arranged it, which needn't be the lowest way. What is added can squeeze the spectators into the rest of a small cell, which can cost more than on a wide face at this coverage. Only a metal atom that is added, bare or in a complex, may bond to spectators, and not if one of its ligands is their like. Any other bond to one counts as another species, and so as another step. Whether such a layer would form, or last at a process's temperature, isn't tested here. Each reactant and product is at its lowest found, in a cell of its own with the whole layer. But IrF6* was sought by landing the free molecule, so a lower form may lie behind a barrier. A path may pass through such a form, and the values still count from the given one.", "the_layer_alone_in_rev-vdW-DF2": {"copies_by_their_bonds": {"H to 1 Si": 8, "H to 1 Ir": 8}}, "search": "The learned potential PET-MAD began 18 scans and 40 guesses with the bonds half made, tried tops in 112 further arrangements of the spectators, and refined the lowest. DFT tried 3 of its lowest paths, and a lower one may exist. Moves between sites, of the spectators too, are taken to be faster than the step.", "known_errors": ["Against 15 barriers of small molecules on Ru, Rh, Ir and NiAl, derived from measurements (three are those of functionals that match molecular beams, one of them RPBE), the mean absolute error was 0.41 eV (46% of the mean size) in rev-vdW-DF2, 0.50 (55%) in r²SCAN+rVV10, 0.35 (39%) in optB88-vdW and 0.16 (18%) in RPBE. On average rev-vdW-DF2 put the 7 from the gas 0.56 eV (77%) too low, the 5 splittings on the surface 0.29 eV (31%) too low and the 3 recombinations 0.28 eV (22%) too high. In rev-vdW-DF2, 29 differences between them of over 0.2 eV (0.87 on average) were 58% off, and 86% had the right sign. So rev-vdW-DF2 missed our pass mark (0.2 eV and 25%, with differences under 50% off and 85% right in sign). RPBE met it. Trends between faces are barely tested. No measured case had a halogen, a precursor or a large ligand, or was on Mo or a silicide.", "In all 26 whole reactions that were checked against tabulated enthalpies (of metal halides, carbonyls and RuO₄), all four methods put the way from the gaseous precursor to the film too far uphill, by a mean 1.6 to 1.9 eV a molecule (47% to 57% of the mean size). Their spread doesn't show this error, and how it's shared among the steps is unknown.", "That check is of clean faces. Among spectators only two values were checked, water's binding among O on Ru and CO's barrier to burning among O on Rh (with 0.44 of a layer, against the measured 0.5), and the mean absolute error was 0.18 eV (20% of the mean size) in rev-vdW-DF2, 0.33 (37%) in r²SCAN+rVV10, 0.18 (21%) in optB88-vdW and 0.27 (30%) in RPBE. These are too few for a pass.", "A lower arrangement may exist. A fragment that is no step's reactant has seldom had such a start.", "Of 161 random states and tops on covered faces, a search twice as long from another seed found one lower by over 0.1 eV for 29 (18%), by 1.12 eV at most, and only a higher one for 25. It found one for 1 of the 2 that had none.", "In 14 random cases with no spin in the narrower cells, VASP's r²SCAN+rVV10 gave the saddles' heights over their two ends within 0.008 eV of this program's on average (1.0% of their mean size), and 0.04 eV at worst."], "outcome": "On the lowest proposed path DFT found no saddle, and its start relaxed straight to the products. The top is no stationary point: DFT relaxed it with its reacting coordinates held where PET-MAD's path was highest, and with springs on any other bond within the adsorbate that was about to part.", "in_rev-vdW-DF2": {"apart": {"IrF6*": "F to 1 Si (×2)"}, "along_the_path": {"top": {"eV_against_the_top_on_the_structures_mesh": 0.0, "parting_Ir1–F4_Å": 2.61, "bonded": "Ir to 1 Ir; F to 1 Si (×3)"}, "after": {"eV_against_the_top_on_the_structures_mesh": -0.22, "parting_Ir1–F4_Å": 3.13, "bonded": "Ir to 1 Ir and 1 Si; F to 1 Si (×3)"}}, "at_the_top": {"bonds_to_the_slab_Å": {"Ir1–Ir(s)": [2.95], "F2–Si(s)": [1.67], "F4–Si(s)": [1.62], "F6–Si(s)": [1.72]}, "own_bonds_Å": {"Ir1–F2": 2.22, "Ir1–F3": 1.89, "Ir1–F5": 1.89, "Ir1–F6": 2.21, "Ir1–F7": 1.9}, "bader_charge_e": -2.4, "bader_charges_e": {"Ir1": 1.6, "F2": -0.81, "F3": -0.49, "F4": -0.84, "F5": -0.51, "F6": -0.81, "F7": -0.53}, "work_function_eV": {"the_layer_alone": 5.08, "with_it": 6.11}, "wavenumbers_cm-1": "36i 53 66 104 117 132 140 163 196 202 227 253 257 274 289 501 552 596 608 611 630", "to_the_nearest_spectators_Å": ["F6–H(l) 2.37", "F7–H(l) 2.37", "F6–H(l) 2.41"], "structure_Å": "Ir1 0.00 0.00 2.15; F2 -2.15 -0.12 1.61; F3 -0.64 -1.38 3.27; F4 0.75 2.42 1.54; F5 -0.80 1.39 3.15; F6 0.94 -1.87 1.45; F7 1.81 0.22 2.69; Ir(s) 0.14 0.29 -0.79; Si(s) -2.17 -0.05 -0.06; Si(s) 0.43 2.57 -0.04; Si(s) 2.07 -2.64 0.41; H(l) 2.95 -3.14 1.51; H(l) 2.75 -0.35 0.60; H(l) -1.22 -2.40 0.52"}}, "notes": ["On the clean face, the saddle's mode hardly changes the reacting Ir–F distance, so it's mainly another motion, such as a turn, a slide or an approach to the slab.", "Where a top lies below the reactants or the products, the barrier is only the rise to the higher of those."], "doubts": ["The barrier to getting through the layer from the gas has no estimate here, and may be what limits this step.", "Some of these results are doubtful; see the notes after them."], "notes_on_the_results": {"doubts": ["On PET-MAD 21 of 112 starts of IrF6* on the clean face broke up, so it may split as it lands. Its state is only the lowest that stayed whole.", "The top, with the layer, moves an atom of the slab by about 0.86 Å, so it doesn't simply lie on the face as that was cut.", "Another path has a saddle in rev-vdW-DF2, at +0.32 eV from this top."]}, "run_times": ["a search for a fragment's layers with the learned potential PET-MAD (133 atoms): 2,887 s on 16 vCPUs (AMD EPYC).", "anneals by molecular dynamics, and relaxations with a learned potential, and not DFT (112 atoms): 94 s on one shared H100.", "relaxations with a learned potential, and not DFT (112 atoms): 1 s on one shared H100.", "rev-vdW-DF2 relaxation of a slab in our DFT code, 5 runs (112 atoms): 89 to 131 s each on 16 vCPUs (AMD EPYC, Intel Xeon).", "rev-vdW-DF2 single point on a slab in our DFT code, with a search for lower electronic states, 4 runs (112 to 119 atoms): 82 to 308 s each on 16 vCPUs (AMD EPYC, Intel Xeon).", "a search for a fragment's poses with the learned potential PET-MAD (103 atoms): 620 s on 16 vCPUs (AMD EPYC).", "a search for a step's saddles with the learned potential PET-MAD, 2 runs (103 to 119 atoms): 1,423 to 3,430 s each on 16 vCPUs (AMD EPYC, Intel Xeon).", "a search for a fragment's poses among spectators with the learned potential PET-MAD (119 atoms): 513 s on 16 vCPUs (Intel Xeon).", "rev-vdW-DF2 search for a saddle and its ends in our DFT code, with the learned potential PET-MAD choosing the steps (119 atoms): 2,948 s on 16 vCPUs (Intel Xeon).", "r²SCAN+rVV10 single point on a slab in our DFT code, with a search for lower electronic states, 2 runs (112 to 119 atoms): 144 to 234 s each on 16 vCPUs (AMD EPYC, Intel Xeon).", "optB88-vdW single point on a slab in our DFT code, with a search for lower electronic states, 2 runs (112 to 119 atoms): 54 to 68 s each on 16 vCPUs (AMD EPYC, Intel Xeon).", "RPBE single point on a slab in our DFT code, with a search for lower electronic states, 2 runs (112 to 119 atoms): 35 to 47 s each on 16 vCPUs (Intel Xeon).", "rev-vdW-DF2 force constants of an adsorbate by finite differences in our DFT code, 2 runs (119 atoms): 447 to 530 s each on 16 vCPUs (AMD EPYC, Intel Xeon)."]}